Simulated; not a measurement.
{"series": "Core levels after adsorption of compounds of Al on Si(100)-(2×1), with one NH₂ and one H on each dimer, and every NH₂ on the same side of the row", "what_changes": "the ligands", "about": "These values are gathered from the members' own records, and the series may have further members that aren't given here. A pair of members is compared in the methods that have both. The methods disagree on it if two put it in opposite orders, each by more than any stated margin, and it's otherwise too close to tell if one is within that margin. Signs are counted likewise. A percentage is null where the mean size is within the margin. Agreement between methods doesn't show that they're right.", "quantities": [{"quantity": "Al 2p3/2 binding energy from the clean face's vacuum level, in eV", "methods_and_checks": ["Plane-wave PAW DFT in VASP 6.6.1, as the difference of total energies with and without a core hole, corrected on a surface for the hole's periodic images. Each functional takes the same structure, which r²SCAN+rVV10 in our DFT code relaxed, mostly from a learned potential's proposal. Each element's binding energies are tied to one measured line, so the functionals' agreement on their size shows little, and it's their changes between members that test them. The runs have a frozen core, and on our test molecules r²SCAN's 2p shifts of Al, Si, P and S were on average 6 to 7% larger than all-electron PySCF's, by up to 0.6 eV, and some metals' were off by as large a share or more. A small shift whose initial- and final-state parts nearly cancel can be off by a larger one. A member with unlike atoms of an element gives the sort that its note names. Unless the quantity names an element, that atom can be of another element from one member to the next, as the one that binds comes first. Outside metals each face has its own zero, its vacuum level, so a change of binding energy between faces includes that of their potentials, and spectra wouldn't show it as it stands. Members can differ in their site and coverage, and their own records have the known errors."], "members": [{"member": "AlCl3", "note": "2p3/2 of Al in AlCl3, bonded to 3 Cl, and to N of the surface; its sort is unchecked against measurements", "r²SCAN": 79.17, "HSE06": 79.13, "PBEsol": 78.9}, {"member": "AlMe2Cl", "note": "2p3/2 of Al in AlMe2Cl, bonded to 2 C and Cl, and to N of the surface; its sort is unchecked against measurements", "r²SCAN": 77.35, "HSE06": 77.29, "PBEsol": 77.22}, {"member": "AlMe3", "note": "2p3/2 of Al in AlMe3, bonded to 3 C, and to N of the surface; its sort is unchecked against measurements", "r²SCAN": 76.23, "HSE06": 76.16, "PBEsol": 76.14}, {"member": "AlMe2(OiPr)", "note": "2p3/2 of Al in AlMe2(OiPr), bonded to O and 2 C, and to N of the surface; its sort is unchecked against measurements", "r²SCAN": 76.78, "HSE06": 76.72, "PBEsol": 76.67}, {"member": "AlEt3", "note": "2p3/2 of Al in AlEt3, bonded to 3 C, and to N of the surface; its sort is unchecked against measurements", "r²SCAN": 76.04, "HSE06": 75.98, "PBEsol": 75.96}], "agreement": {"margin": 0.1, "all methods": {"on_each_member's_sign": {"agree": 5, "disagree": 0}, "on_each_pair's_order": {"agree": 10, "disagree": 0}}, "HSE06 against r²SCAN": {"on_each_member's_sign": {"agree": 5, "disagree": 0}, "on_each_pair's_order": {"agree": 10, "disagree": 0}, "mean_difference": -0.058, "mean_absolute_difference_as_percent_of_the_mean_size": 0.1, "mean_absolute_difference_in_changes_between_members_as_percent_of_their_mean_size": 0.8}, "PBEsol against r²SCAN": {"on_each_member's_sign": {"agree": 5, "disagree": 0}, "on_each_pair's_order": {"agree": 10, "disagree": 0}, "mean_difference": -0.136, "mean_absolute_difference_as_percent_of_the_mean_size": 0.2, "mean_absolute_difference_in_changes_between_members_as_percent_of_their_mean_size": 5.7}}}, {"quantity": "shift of the named atom's line from the free molecule's, in eV", "methods_and_checks": ["Plane-wave PAW DFT in VASP 6.6.1, as the difference of total energies with and without a core hole, corrected on a surface for the hole's periodic images. Each functional takes the same structure, which r²SCAN+rVV10 in our DFT code relaxed, mostly from a learned potential's proposal. Each element's binding energies are tied to one measured line, so the functionals' agreement on their size shows little, and it's their changes between members that test them. The runs have a frozen core, and on our test molecules r²SCAN's 2p shifts of Al, Si, P and S were on average 6 to 7% larger than all-electron PySCF's, by up to 0.6 eV, and some metals' were off by as large a share or more. A small shift whose initial- and final-state parts nearly cancel can be off by a larger one. A member with unlike atoms of an element gives the sort that its note names. Unless the quantity names an element, that atom can be of another element from one member to the next, as the one that binds comes first. Outside metals each face has its own zero, its vacuum level, so a change of binding energy between faces includes that of their potentials, and spectra wouldn't show it as it stands. Members can differ in their site and coverage, and their own records have the known errors."], "members": [{"member": "AlCl3", "note": "2p3/2 of Al in AlCl3, bonded to 3 Cl, and to N of the surface; counted from free AlCl3's Al bonded to 3 Cl; its sort is unchecked against measurements", "r²SCAN": -3.47, "HSE06": -3.51, "PBEsol": -3.5}, {"member": "AlMe2Cl", "note": "2p3/2 of Al in AlMe2Cl, bonded to 2 C and Cl, and to N of the surface; counted from free AlMe2Cl's Al bonded to 2 C and Cl; its sort is unchecked against measurements", "r²SCAN": -3.1, "HSE06": -3.14, "PBEsol": -3.15}, {"member": "AlMe3", "note": "2p3/2 of Al in AlMe3, bonded to 3 C, and to N of the surface; counted from free AlMe3's Al bonded to 3 C; its sort is unchecked against measurements", "r²SCAN": -3.11, "HSE06": -3.14, "PBEsol": -3.18}, {"member": "AlMe2(OiPr)", "note": "2p3/2 of Al in AlMe2(OiPr), bonded to O and 2 C, and to N of the surface; counted from free AlMe2(OiPr)'s Al bonded to O and 2 C; its sort is unchecked against measurements", "r²SCAN": -2.66, "HSE06": -2.71, "PBEsol": -2.7}, {"member": "AlEt3", "note": "2p3/2 of Al in AlEt3, bonded to 3 C, and to N of the surface; counted from free AlEt3's Al bonded to 3 C; its sort is unchecked against measurements", "r²SCAN": -2.86, "HSE06": -2.9, "PBEsol": -2.92}], "agreement": {"margin": 0.1, "all methods": {"on_each_member's_sign": {"agree": 5, "disagree": 0}, "on_each_pair's_order": {"agree": 9, "disagree": 0, "too_close_to_tell": 1}}, "HSE06 against r²SCAN": {"on_each_member's_sign": {"agree": 5, "disagree": 0}, "on_each_pair's_order": {"agree": 9, "disagree": 0, "too_close_to_tell": 1}, "mean_difference": -0.04, "mean_absolute_difference_as_percent_of_the_mean_size": 1.3, "mean_absolute_difference_in_changes_between_members_as_percent_of_their_mean_size": 2.1}, "PBEsol against r²SCAN": {"on_each_member's_sign": {"agree": 5, "disagree": 0}, "on_each_pair's_order": {"agree": 9, "disagree": 0, "too_close_to_tell": 1}, "mean_difference": -0.05, "mean_absolute_difference_as_percent_of_the_mean_size": 1.6, "mean_absolute_difference_in_changes_between_members_as_percent_of_their_mean_size": 5.3}}}, {"quantity": "Cl 2p3/2 binding energy from the clean face's vacuum level, in eV", "methods_and_checks": ["Plane-wave PAW DFT in VASP 6.6.1, as the difference of total energies with and without a core hole, corrected on a surface for the hole's periodic images. Each functional takes the same structure, which r²SCAN+rVV10 in our DFT code relaxed, mostly from a learned potential's proposal. Each element's binding energies are tied to one measured line, so the functionals' agreement on their size shows little, and it's their changes between members that test them. The runs have a frozen core, and on our test molecules r²SCAN's 2p shifts of Al, Si, P and S were on average 6 to 7% larger than all-electron PySCF's, by up to 0.6 eV, and some metals' were off by as large a share or more. A small shift whose initial- and final-state parts nearly cancel can be off by a larger one. A member with unlike atoms of an element gives the sort that its note names. Unless the quantity names an element, that atom can be of another element from one member to the next, as the one that binds comes first. Outside metals each face has its own zero, its vacuum level, so a change of binding energy between faces includes that of their potentials, and spectra wouldn't show it as it stands. Members can differ in their site and coverage, and their own records have the known errors."], "members": [{"member": "AlCl3", "note": "2p3/2 of Cl in AlCl3, bonded to Al; its sort is unchecked against measurements", "r²SCAN": 203.38, "HSE06": 203.36, "PBEsol": 203.37}, {"member": "AlMe2Cl", "note": "2p3/2 of Cl in AlMe2Cl, bonded to Al; its sort is unchecked against measurements", "r²SCAN": 202.75, "HSE06": 202.72, "PBEsol": 202.76}], "agreement": {"margin": 0.1, "all methods": {"on_each_member's_sign": {"agree": 2, "disagree": 0}, "on_each_pair's_order": {"agree": 1, "disagree": 0}}, "HSE06 against r²SCAN": {"on_each_member's_sign": {"agree": 2, "disagree": 0}, "on_each_pair's_order": {"agree": 1, "disagree": 0}, "mean_difference": -0.025, "mean_absolute_difference_as_percent_of_the_mean_size": 0.0, "mean_absolute_difference_in_changes_between_members_as_percent_of_their_mean_size": 1.6}, "PBEsol against r²SCAN": {"on_each_member's_sign": {"agree": 2, "disagree": 0}, "on_each_pair's_order": {"agree": 1, "disagree": 0}, "mean_difference": 0.0, "mean_absolute_difference_as_percent_of_the_mean_size": 0.0, "mean_absolute_difference_in_changes_between_members_as_percent_of_their_mean_size": 3.2}}}, {"quantity": "C 1s binding energy from the clean face's vacuum level, in eV", "methods_and_checks": ["Plane-wave PAW DFT in VASP 6.6.1, as the difference of total energies with and without a core hole, corrected on a surface for the hole's periodic images. Each functional takes the same structure, which r²SCAN+rVV10 in our DFT code relaxed, mostly from a learned potential's proposal. Each element's binding energies are tied to one measured line, so the functionals' agreement on their size shows little, and it's their changes between members that test them. The runs have a frozen core, and on our test molecules r²SCAN's 2p shifts of Al, Si, P and S were on average 6 to 7% larger than all-electron PySCF's, by up to 0.6 eV, and some metals' were off by as large a share or more. A small shift whose initial- and final-state parts nearly cancel can be off by a larger one. A member with unlike atoms of an element gives the sort that its note names. Unless the quantity names an element, that atom can be of another element from one member to the next, as the one that binds comes first. Outside metals each face has its own zero, its vacuum level, so a change of binding energy between faces includes that of their potentials, and spectra wouldn't show it as it stands. Members can differ in their site and coverage, and their own records have the known errors."], "members": [{"member": "AlMe2Cl", "note": "1s of C in AlMe2Cl, bonded to 3 H and Al; its sort is unchecked against measurements", "r²SCAN": 287.59, "HSE06": 287.63, "PBEsol": 287.67}, {"member": "AlMe3", "note": "1s of C in AlMe3, bonded to 3 H and Al; its sort is unchecked against measurements", "r²SCAN": 287.06, "HSE06": 287.1, "PBEsol": 287.12}, {"member": "AlMe2(OiPr)", "note": "1s of C in AlMe2(OiPr), bonded to H, O and 2 C; its sort is unchecked against measurements", "r²SCAN": 290.07, "HSE06": 290.11, "PBEsol": 290.09}, {"member": "AlEt3", "note": "1s of C in AlEt3, bonded to 2 H, C and Al; its sort is unchecked against measurements", "r²SCAN": 287.25, "HSE06": 287.28, "PBEsol": 287.35}], "agreement": {"margin": 0.1, "all methods": {"on_each_member's_sign": {"agree": 4, "disagree": 0}, "on_each_pair's_order": {"agree": 6, "disagree": 0}}, "HSE06 against r²SCAN": {"on_each_member's_sign": {"agree": 4, "disagree": 0}, "on_each_pair's_order": {"agree": 6, "disagree": 0}, "mean_difference": 0.0375, "mean_absolute_difference_as_percent_of_the_mean_size": 0.0, "mean_absolute_difference_in_changes_between_members_as_percent_of_their_mean_size": 0.3}, "PBEsol against r²SCAN": {"on_each_member's_sign": {"agree": 4, "disagree": 0}, "on_each_pair's_order": {"agree": 6, "disagree": 0}, "mean_difference": 0.065, "mean_absolute_difference_as_percent_of_the_mean_size": 0.0, "mean_absolute_difference_in_changes_between_members_as_percent_of_their_mean_size": 2.8}}}]}